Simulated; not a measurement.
{"formula": "Ba2MgSb2", "space_group": "Ibam", "property": "band gap under pressure", "method": {"name": "r²SCAN+rVV10, from cells of slightly less and more volume with the shape and atoms relaxed, at 0 K", "program": "dft", "known_error": "In our tests of r²SCAN on nine mostly stiff crystals without moments, the gap's dE/d ln V was on average 1.0 eV from the measured one and its dE/dP 7 meV per GPa, though a soft crystal's error per GPa can be many times that."}, "notes": ["The slopes leave out spin–orbit coupling, which can change them.", "The remaining notes are on the crystal's structure and ground state.", "Without spin–orbit coupling, a narrow gap in r²SCAN+rVV10 of a compound of Sb, Te, Hg or Tl can be too wide as well as too narrow."], "structure": {"cell": {"a": 7.424, "b": 14.312, "c": 7.047}, "sites": [["Ba", "8j", 0.1887, 0.3589, 0], ["Mg", "4a", 0, 0, 0.25], ["Sb", "8j", 0.2141, 0.1128, 0]], "relaxed_in": "r²SCAN+rVV10", "starting_structure": "a guess, made by putting other elements into another crystal's structure, and relaxing or resizing it with learned potentials"}, "values": {"gap_slope_with_pressure_meV_per_GPa": -49.3, "gap_slope_with_log_volume_eV": 1.71, "least_direct_gap_slope_with_log_volume_eV": 1.71, "hydrostatic_bulk_modulus_GPa": 34.7}, "ground_state": {"method": "r²SCAN+rVV10", "program": "dft", "energy_above_hull_meV_per_atom": 0, "band_gap_eV": 0.91, "band_gap_with_spin_orbit_eV": 0.84, "magnetic_order": "none"}, "notes_on_the_results": {"notes": ["With 2% less and more volume (steps of 0.02 in ln V), and the shape and atoms relaxed, the pressure changes by +0.72 and −0.66 GPa, which is a bulk modulus of 34.7 GPa. Each 1% of volume changes a by 0.38%, b by 0.30% and c by 0.32%.", "The r²SCAN+rVV10 gap changes by −35 meV when squeezed and by +34 meV when stretched, so dE/d ln V is 1.71 eV and dE/dP is −49.3 meV per GPa.", "The gap stays direct, so the least direct gap has nearly the same slope."]}, "run_times": {"this_property": ["r²SCAN+rVV10 relaxation in a fixed cell, 6 runs (10 atoms, 120 k-points): from 8 s (1 step) to 15 s (3 steps) on 16 vCPUs (AMD EPYC), summing to 66 s.", "r²SCAN+rVV10 single point with band energies (10 atoms, 72 k-points, bands at 25 k-points): 18 s on 4 vCPUs (AMD EPYC).", "r²SCAN+rVV10 single point with band energies, 2 runs (10 atoms, 72 k-points, bands at 25 k-points): 7 s each on 16 vCPUs (AMD EPYC).", "Together these used 23 vCPU-minutes."]}}